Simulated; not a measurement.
{"formula": "Rb2Mn2(SO4)3", "space_group": "P2_13", "property": "orbital make-up of the electronic states", "method": {"name": "r²SCAN+U (U = 1.7 eV on Mn), with Löwdin's projections of the states", "program": "our DFT code", "known_error": "In our tests on eleven compounds of Cr to Ni, VASP's U, which acts on other orbitals than our DFT code's, gave the d states 1 to 9 points more of the valence edge, in one made the lowest empty state another band's, and moved the d states' centre up by up to 0.4 eV and the anion's p down by up to 0.6 in the five where those were compared, while another choice of orbitals often changes a share by 10 to 60% of itself."}, "notes": ["Our DFT code projects the states on free atoms' orbitals, made orthogonal by Löwdin's method, and our own script averages over energy, so counts and shares are approximate.", "A shell's centre is the mean energy of the middle 80% of its filled states, over all its element's atoms, and its marks are the means around their 10% and 90% points. Its count includes its share of the bonds, so a formally empty shell has one too.", "What a shell has below the lowest energy that is counted, as in the 2s bands of N, O and F, is left out, so its count can be short.", "Energies are from the valence-band top, and states are counted down to −12 eV, or −17 for Rb 4p. A shell may have gaps between its marks, so its centre is a mean and needn't be a level. Weight in a distant band can pull a mark far out, and the centre too.", "The U lowers the filled states of the shell that it acts on and raises the empty ones, so these figures depend on its size.", "The shares of the highest filled and the lowest empty state are means over any states that are degenerate with them. Those within 0.3 eV can differ, since a flatter band nearby can outweigh that state.", "The rest of the states lies in shells that aren't named, such as most elements' outer s, or in no orbital, as between the atoms. At the lowest empty state it is so large that the named shells are a poor description. Most metals' empty p shells aren't projected on, so their neighbours' counts and shares take in part of that weight.", "These states are calculated without spin–orbit coupling, which would split Rb 4p.", "The remaining notes are on the crystal's structure and ground state.", "In our tests on oxides of divalent Mn or Ni, the gap in r²SCAN with a U was mostly too narrow, by up to 1.8 eV.", "r²SCAN+U can choose the wrong magnetic order, or give one to a crystal that really has none."], "caution": "The crystal's structure or ground state is in some doubt; see the notes after the results.", "values": {"filled_shells": {"Rb 4p": {"electrons_per_atom": 6.0, "centre_eV": -9.27, "lower_mark_eV": -9.5, "upper_mark_eV": -9.0}, "Mn 3d": {"electrons_per_atom": 5.1, "centre_eV": -1.74, "lower_mark_eV": -4.7, "upper_mark_eV": -0.2}, "S 3p": {"electrons_per_atom": 1.2, "centre_eV": -6.97, "lower_mark_eV": -7.7, "upper_mark_eV": -4.1}, "O 2p": {"electrons_per_atom": 5.0, "centre_eV": -3.7, "lower_mark_eV": -7.8, "upper_mark_eV": -1.1}}, "shares_within_0.3_eV_of_the_valence_band_top_percent": {"Mn 3d": 56, "O 2p": 39, "S 3p": 1, "the rest": 5}, "shares_within_0.3_eV_of_the_conduction_band_bottom_percent": {"Mn 3d": 75, "O 2p": 2, "S 3p": 2, "the rest": 21}, "shares_of_the_highest_filled_state_percent": {"Mn 3d": 56, "O 2p": 39, "the rest": 5}, "shares_of_the_lowest_empty_state_percent": {"O 2p": 2, "the rest": 97}}, "structure": {"cell": {"a": 10.23}, "sites": [["Rb", "4a", 0.0497, 0.0497, 0.0497], ["Rb", "4a", 0.816, 0.816, 0.816], ["Mn", "4a", 0.3346, 0.3346, 0.3346], ["Mn", "4a", 0.5945, 0.5945, 0.5945], ["S", "12b", 0.0173, 0.2184, 0.3764], ["O", "12b", 0.0014, 0.0572, 0.7425], ["O", "12b", 0.0003, 0.081, 0.3335], ["O", "12b", 0.0364, 0.8055, 0.2255], ["O", "12b", 0.0988, 0.8439, 0.7467]], "relaxed_in": "r²SCAN+U (U = 1.7 eV on Mn)", "starting_structure": "a measured one from the Crystallography Open Database"}, "ground_state": {"method": "r²SCAN+U", "program": "our DFT code", "energy_above_hull_meV_per_atom": 0, "magnetic_order": "antiferromagnetic", "kind_of_order_is_decided_in_this_method": false}, "notes_on_the_results": {"notes": ["The highest energy at which Rb 4p holds most of the states is −9.09 eV, and the next band begins 1.05 eV above that.", "The remaining notes are on the crystal's structure and ground state.", "The magnetic order is undecided, since the lowest states are too close to rank with confidence."]}, "run_times": {"this_property": ["Our DFT code, r²SCAN+U single point with density of states (76 atoms, 3×3×3 k-mesh, 6×6×6 k-mesh for the density of states, spin-polarised): 20 min on 16 vCPUs (AMD EPYC)."]}}